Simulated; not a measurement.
{"formula": "Cu2AsTe4", "space_group": "P-42m", "property": "relaxed structure and formation energy", "method": {"name": "r²SCAN+rVV10", "program": "dft"}, "notes": ["A learned potential took the relaxation's first steps, and DFT finished it. No distortion of lower symmetry was looked for, except any that an order of spins or orbitals brings, so the crystal may be unstable against one.", "The values with spin–orbit coupling rest on a further run, with no atom moved. All the others leave it out.", "The hull is built from a list of measured and predicted phases of these elements, in the same method. Most of those were relaxed by a learned potential and then loosely by DFT, which in a few left the potential's cell as it was.", "In our tests the cohesive energies of 22 transition metals missed by 0.4 eV per atom on average, and a compound carries its elements' errors in proportion.", "The states at the Fermi level are averaged over about 0.1 eV.", "The formation energy is relative to fcc Cu, grey As and trigonal Te.", "Our list of phases has no other structure of this formula, so none was compared."], "structure": {"cell": {"a": 5.991, "c": 5.38}, "sites": [["Cu", "2e", 0.5, 0, 0], ["As", "1b", 0.5, 0.5, 0.5], ["Te", "4n", 0.2307, 0.2307, 0.2524]], "relaxed_in": "r²SCAN+rVV10", "before_relaxation": {"source": "a calculated one from the Alexandria database", "space_group": "P-42m", "cell": {"a": 6.012, "c": 5.547}, "sites": [["Cu", "2e", 0.5, 0, 0], ["As", "1b", 0.5, 0.5, 0.5], ["Te", "4n", 0.227, 0.227, 0.2518]]}}, "values": {"formation_energy_eV_per_atom": 0.039, "energy_above_hull_meV_per_atom": 81, "cohesive_energy_eV_per_atom": 3.01, "band_gap_eV": 0.0, "states_at_fermi_level_per_eV_per_atom": 0.57, "unenhanced_sommerfeld_coefficient_mJ_per_K2_per_mol_of_atoms": 1.34, "density_g_per_cm3": 6.13, "volume_Å3_per_atom": 27.58, "magnetic_order": "none", "formation_energy_with_spin_orbit_eV_per_atom": 0.033, "band_gap_with_spin_orbit_eV": 0.0, "states_at_fermi_level_with_spin_orbit_per_eV_per_atom": 0.57, "dimensions_of_bonding": 3, "is_polar": false, "nearest_neighbours_Å": {"Cu–Te": 2.52, "As–Te": 2.64}, "neighbours": {"Cu": "4 Te at 2.52 Å [CuTe₄ tetrahedron, angles 100 to 115°]", "As": "4 Te at 2.64 Å", "Te": "2 Cu at 2.52 Å and 1 As at 2.64 Å"}, "lowest_mixture_of_other_formulas": [{"formula": "CuTe", "space_group": "Pmmn", "share_of_atoms": 0.571, "formation_energy_eV_per_atom": -0.069, "structure_is_from": "the Materials Project"}, {"formula": "As2Te3", "space_group": "C2/m", "share_of_atoms": 0.357, "formation_energy_eV_per_atom": -0.007, "structure_is_from": "the Materials Project"}, {"formula": "Te", "share_of_atoms": 0.071}], "energy_above_that_mixture_meV_per_atom": 81}, "notes_on_the_results": {"notes": ["No lower state came from starting with parallel or opposed spins."], "on_the_method": {"known_error": "On compounds with a large volume per atom in our tests, it missed measured formation enthalpies by 0.06 eV per atom and volumes by 1.7% on average. Its competing phases and elements may have used any of our builds. Put on one zero, their energies agreed within 0.13 meV per atom in nine of ten, but about one magnetic run in fifty ended in another state."}}, "run_times": {"relaxation_and_ground_state": ["The learned potential PET-MAD, first guess at the structure, which DFT may not use (7 atoms): 18 s on 4 vCPUs (Intel Xeon).", "r²SCAN+rVV10 single point, 9 runs (7 atoms): from 9 s (180 k-points, light settings) to 29 s (432 k-points) on 4 vCPUs, summing to 2.7 min.", "r²SCAN+rVV10 single point, 4 runs (14 atoms, spin-polarised, light settings): from 7 s (100 k-points) to 11 s (5×5×5 k-mesh) on 16 vCPUs (AMD EPYC), summing to 38 s.", "r²SCAN+rVV10 relaxation, 2 runs (7 atoms, 200 k-points): 7 s (2 steps) and 11 s (6 steps) on 16 vCPUs (AMD EPYC).", "r²SCAN+rVV10 single point with band energies (7 atoms, 250 k-points, bands at 115 k-points): 12 s on 16 vCPUs (AMD EPYC).", "r²SCAN+rVV10 single point with density of states (7 atoms, 108 k-points, 864-point k-mesh for the density of states): 37 s on 4 vCPUs (Intel Xeon).", "r²SCAN+rVV10+SOC single point with density of states (7 atoms, 108 k-points, 864-point k-mesh for the density of states): 20 s on 16 vCPUs (AMD EPYC).", "Together these used 38 vCPU-minutes."]}}